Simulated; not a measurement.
{"formula": "CdF2", "space_group": "Fm-3m", "property": "relaxed structure and ground state", "method": {"name": "PBE0", "program": "dft", "in_general": "The crystal is relaxed with density functional theory in a plane-wave PAW code, using PBE0, a hybrid functional with a quarter of exact exchange, with spin. DFT starts from a learned potential's guess (PET-MAD or PET-OMat) where that lies near the starting structure, and from the starting structure too where the guess goes far. A few collinear magnetic orders are tried wherever a moment survives, and the relaxation keeps the starting symmetry unless such an order lowers it. All this is at 0 K, for perfectly ordered crystals, without zero-point energy, spin–orbit coupling, a Hubbard U or long-range dispersion forces. Here r²SCAN relaxes each crystal first and searches its magnetic orders. PBE0 then relaxes it again on a coarser k-mesh, and its energy is corrected to the usual mesh by the change that r²SCAN shows between the two. In HSE06, where we tested it, that leaves an error of about 2 meV per atom in an insulator, and up to 20 in a metal. Where both functionals give a crystal no moments and a gap of over 0.15 eV, and r²SCAN shows that the coarser mesh displaces its structure, that is corrected in the same way."}, "structure": {"cell": {"a": 5.413}, "sites": [["Cd", "4a", 0, 0, 0], ["F", "8c", 0.25, 0.25, 0.25]], "relaxed_in": "PBE0", "starting_structure": "a measured one from the Crystallography Open Database", "before_relaxation": {"space_group": "Fm-3m", "cell": {"a": 5.388}, "sites": [["Cd", "4a", 0, 0, 0], ["F", "8c", 0.25, 0.25, 0.25]]}}, "values": {"volume_Å3_per_atom": 13.22, "density_g_per_cm3": 6.3, "formation_energy_eV_per_atom": -2.331, "band_gap_eV": 5.9, "least_direct_gap_eV": 6.51, "magnetic_order": "none"}, "measured": ["Measured at an unlisted temperature: a = 5.388 Å (Wyckoff, Crystal Structures, volume 1, 1963; COD 9009006). The relaxed volume is 1.4% larger."], "notes_on_the_results": {"notes": ["Relaxed CdF₂: space group Fm-3m, 3 atoms in the primitive cell, 13.22 Å³ per atom, 6.30 g/cm³", "Neighbours: Cd has 8 F at 2.34 Å [CdF₈ cube]. F has 4 Cd at 2.34 Å. The shortest Cd–Cd distance is 3.83 Å.", "Formation energy: −2.331 eV per atom, from hcp Cd (space group P6_3/mmc) and F₂ molecules.", "Magnetism: no moments.", "r²SCAN had relaxed the crystal to 13.04 Å³ per atom.", "Band gap (PBE0): 5.90 eV, indirect, from W to Γ. The least direct gap is 6.51 eV, at Γ. On this structure r²SCAN's gap is 3.74 eV, and its least direct gap is 4.27 eV."]}, "run_times": {"this_calculation": ["r²SCAN single point, 4 runs (3 atoms): from 1 s (4×4×4 k-mesh) to 4 s (1,024 k-points) on 4 vCPUs (Intel Xeon), summing to 11 s.", "r²SCAN relaxation (3 atoms, 6×6×6 k-mesh, 3 steps): 2 s on 4 vCPUs (Intel Xeon).", "PBE0 relaxation (3 atoms, 4×4×4 k-mesh, 4 steps): 6 s on 16 vCPUs (Intel Xeon).", "r²SCAN single point with band energies, 2 runs (3 atoms, 6×6×6 k-mesh): 1 s (bands at 68 k-points) and 1 s (bands at 15 k-points) on 4 vCPUs (Intel Xeon).", "PBE0 single point with band energies (3 atoms, 5×5×5 k-mesh, bands at 1 k-point): 4 s on 16 vCPUs (Intel Xeon).", "Together these used 3.7 vCPU-minutes."]}}